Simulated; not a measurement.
{"formula": "C4H14N2O10Te2V2", "space_group": "P2_1/c", "property": "band gap", "method": {"name": "HSE06, without phonons or spin–orbit coupling, but for the values that name the coupling", "program": "dft"}, "notes": ["Coordinates of k are in the reciprocal axes of the conventional cell.", "The remaining notes are on the crystal's structure and ground state.", "Another structure of this formula may hold other molecules, as an isomer does, and then isn't a form of the same compound."], "caution": "The crystal's structure or ground state is in some doubt; see the notes after the results.", "structure": {"cell": {"a": 12.424, "b": 5.151, "c": 11.207, "beta": 114.63}, "sites": [["N", "4e", 0.181, 0.2418, 0.4823], ["H", "4e", 0.0032, 0.1358, 0.3726], ["H", "4e", 0.063, 0.1389, 0.7966], ["H", "4e", 0.063, 0.703, 0.4522], ["H", "4e", 0.0794, 0.0771, 0.1421], ["H", "4e", 0.182, 0.1407, 0.5629], ["H", "4e", 0.2227, 0.1325, 0.4362], ["H", "4e", 0.2311, 0.0925, 1.019], ["V", "4e", 0.3108, 0.6656, 0.2799], ["C", "4e", 0.0068, 0.5306, 0.437], ["C", "4e", 0.0579, 0.1912, 0.8882], ["O", "4e", 0.1878, 0.5017, 0.2098], ["O", "4e", 0.2925, 0.5689, 0.8523], ["O", "4e", 0.3134, 0.6828, 0.624], ["O", "4e", 0.3815, 0.022, 0.9486], ["O", "4e", 0.462, 0.532, 0.2812], ["Te", "4e", 0.4516, 0.7214, 0.5917]], "relaxed_in": "r²SCAN+U+rVV10 (U = 1 eV on V)", "starting_structure": "a measured one from the Crystallography Open Database"}, "values": {"band_gap_eV": 4.3, "gap_type": "indirect", "valence_top_at": "zone-boundary point k = (0.5, 0, 0)", "conduction_bottom_at": "zone-boundary point k = (0, 0.5, 0)", "least_direct_gap_eV": 4.34, "least_direct_gap_at": "zone-boundary point k = (0.5, 0, 0)", "band_gap_with_spin_orbit_eV": 4.29}, "ground_state": {"method": "r²SCAN+U+rVV10", "program": "dft", "energy_above_hull_meV_per_atom": 175, "band_gap_eV": 3.27, "band_gap_with_spin_orbit_eV": 3.26, "magnetic_order": "none"}, "notes_on_the_results": {"notes": ["The gap with spin–orbit coupling is HSE06's, less the 0.01 eV that the coupling takes from the gap in r²SCAN on this structure.", "The remaining notes are on the crystal's structure and ground state.", "Another structure of this formula, a measured one (COD 4315628) in space group P-1, lies 5 meV per atom below the crystal."], "on_the_method": {"known_error": "In our tests on 35 oxides of early transition metals to which it gave over 4 eV, HSE06's gap was always wider than the measured one, mostly an edge of absorption, by 1.0 eV on average."}}, "run_times": {"this_property": ["HSE06 single point with band energies (68 atoms, 12 k-points, bands at 6 k-points): 46 s on 32 vCPUs (Intel Xeon).", "r²SCAN single point, 2 runs (68 atoms): 6 s (16 k-points) and 13 s (60 k-points) on 16 vCPUs (AMD EPYC).", "r²SCAN single point with band energies, 2 runs (68 atoms, 16 k-points): 15 s (bands at 22 k-points) and 17 s (bands at 47 k-points) on 16 vCPUs (AMD EPYC).", "r²SCAN+SOC single point with band energies (68 atoms, 16 k-points, with a search for the band edges over many further k-points): 33 s on 16 vCPUs (AMD EPYC).", "Together these used 47 vCPU-minutes.", "Of these, the runs added for a hybrid functional (methods run: HSE06) used 25 vCPU-minutes.", "Of these, the runs added for a study of the band edges with spin–orbit coupling (methods run: r²SCAN, r²SCAN+SOC) used 22 vCPU-minutes.", "A calculation may also rest on runs that weren't added for it."]}}